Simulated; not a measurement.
{"material": "amorphous Al₀.₈Si₀.₂O₁.₆ on GaN", "family": "amorphous insulators on GaN and silicon carbide", "design": {"channel": "GaN", "host": "Al", "guest": "Si", "share": 0.2, "nitrogen": 0}, "what": "one periodic stack of amorphous Al₀.₈Si₀.₂O₁.₆ and GaN(0001), with two interfaces", "formula": "Al40Ga120H18N120O89Si10", "method": "Quenched from the melt with the learned potential PET-MAD, and partly relaxed in r²SCAN with the channel's inner planes held. The barriers use this stack's line-up, HSE06 edges for the channel, and dielectric-dependent PBE0 edges for the vibrating glass. The channel is two mirrored halves, whose backs are capped with hydrogen and face each other across a gap.", "check_against_measurements": {"summary": "Barriers for holes were compared with 18 photoemission values from three groups, mostly of simple oxides on GaN. A change of insulator within one group's values was 0.63 eV off, against 1.03 eV for predicting no change, but among the metal oxides alone it was hardly better than predicting no change. Barriers for electrons failed the same check (1.6 eV off, no better than no change), and oxynitrides, the interface's own dipole and the other properties are unchecked.", "properties": {"barrier for holes": {"bar": "missed, with an error in a change of 0.63 eV, where 0.5 was allowed and predicting no change gives 1.03", "least_change_taken_as_resolved": "0.65 eV"}}, "failed": {"barrier for electrons": "an error in a change of 1.63 eV, against a bar of 0.50 and 1.60 for predicting no change"}}, "caveats": ["The hybrid's gaps of these glasses can miss those of real films by about 2 eV either way. Silica's is 9.9 eV against a measured 8.9 (Afanas'ev and Stesmans, 2000), and MgO's barriers on GaN are 2.3 eV for holes and 0.1 for electrons, against a measured 1.2 and 2.8 (Supardan and colleagues, 2019)."], "caution": "Some of these results are doubtful; see the notes after them.", "against_photoemission": "This very pair wasn't compared. In the check's Al₂O₃ on GaN, the insulator's conduction edge over the channel's valence edge is 0.13 eV above the median of 3 series of measurements (whose values span 0.8 eV), and the barrier for holes is within 0.1 eV of the median of 2 series of measurements (whose values span 0.8 eV). This design may miss by another amount.", "quench_ps": 13.8, "barriers_ev": {"electrons": 3.063, "holes": 1.313}, "r2scan_gap_at_one_k_point_ev": 1.834, "largest_force_left_ev_angstrom": 0.032, "structure_from_learned_potential": {"lattice_angstrom": [[9.567, 5.524, 0.0], [-9.567, 5.524, 0.0], [0.0, 0.0, 47.502]], "sites_fractional": [["Ga", 0.0007, 0.4984, 0.5883], ["Ga", 0.1622, 0.8278, 0.5909], ["Ga", 0.0016, 0.9967, 0.5921], ["Ga", 0.1644, 0.3264, 0.59], ["Ga", 0.3298, 0.6649, 0.5895], ["Ga", 0.3315, 0.1644, 0.5896], ["Ga", 0.5059, 0.4992, 0.5904], ["Ga", 0.6607, 0.8244, 0.5896], ["Ga", 0.5017, 0.9992, 0.5891], ["Ga", 0.6599, 0.3298, 0.5908], ["Ga", 0.8354, 0.6719, 0.5931], ["Ga", 0.8319, 0.1666, 0.5896], ["N", 0.1656, 0.6644, 0.5755], ["N", 0.3317, 0.9957, 0.5782], ["N", 0.1645, 0.1624, 0.5762], ["N", 0.3338, 0.4976, 0.5791], ["N", 0.4965, 0.8304, 0.5762], ["N", 0.4972, 0.3302, 0.5759], ["N", 0.6685, 0.6644, 0.5759], ["N", 0.8309, 0.9965, 0.5792], ["N", 0.6662, 0.1667, 0.5763], ["N", 0.831, 0.4994, 0.5794], ["N", 0.0002, 0.8323, 0.577], ["N", 0.9997, 0.3307, 0.5762], ["Ga", 0.1669, 0.667, 0.5352], ["Ga", 0.3327, 0.9992, 0.5363], ["Ga", 0.1661, 0.1657, 0.5358], ["Ga", 0.3338, 0.4996, 0.5365], ["Ga", 0.4997, 0.8329, 0.5355], ["Ga", 0.4997, 0.333, 0.5356], ["Ga", 0.6674, 0.6662, 0.5357], ["Ga", 0.8336, 0.9993, 0.5367], ["Ga", 0.6668, 0.1671, 0.5356], ["Ga", 0.8324, 0.5006, 0.5368], ["Ga", 0.9996, 0.833, 0.5363], ["Ga", 0.0002, 0.3329, 0.5355], ["N", 0.0, 0.5, 0.5225], ["N", 0.1667, 0.8333, 0.5225], ["N", 0.0, 0.0, 0.5225], ["N", 0.1667, 0.3333, 0.5225], ["N", 0.3333, 0.6667, 0.5225], ["N", 0.3333, 0.1667, 0.5225], ["N", 0.5, 0.5, 0.5225], ["N", 0.6667, 0.8333, 0.5225], ["N", 0.5, 0.0, 0.5225], ["N", 0.6667, 0.3333, 0.5225], ["N", 0.8333, 0.6667, 0.5225], ["N", 0.8333, 0.1667, 0.5225], ["Ga", 0.0, 0.5, 0.4813], ["Ga", 0.1667, 0.8333, 0.4813], ["Ga", 0.0, 0.0, 0.4813], ["Ga", 0.1667, 0.3333, 0.4813], ["Ga", 0.3333, 0.6667, 0.4813], ["Ga", 0.3333, 0.1667, 0.4813], ["Ga", 0.5, 0.5, 0.4813], ["Ga", 0.6667, 0.8333, 0.4813], ["Ga", 0.5, 0.0, 0.4813], ["Ga", 0.6667, 0.3333, 0.4813], ["Ga", 0.8333, 0.6667, 0.4813], ["Ga", 0.8333, 0.1667, 0.4813], ["N", 0.1667, 0.6667, 0.4678], ["N", 0.3333, 1.0, 0.4678], ["N", 0.1667, 0.1667, 0.4678], ["N", 0.3333, 0.5, 0.4678], ["N", 0.5, 0.8333, 0.4678], ["N", 0.5, 0.3333, 0.4678], ["N", 0.6667, 0.6667, 0.4678], ["N", 0.8333, 1.0, 0.4678], ["N", 0.6667, 0.1667, 0.4678], ["N", 0.8333, 0.5, 0.4678], ["N", 0.0, 0.8333, 0.4678], ["N", 1.0, 0.3333, 0.4678], ["Ga", 0.1667, 0.6667, 0.4266], ["Ga", 0.3333, 1.0, 0.4266], ["Ga", 0.1667, 0.1667, 0.4266], ["Ga", 0.3333, 0.5, 0.4266], ["Ga", 0.5, 0.8333, 0.4266], ["Ga", 0.5, 0.3333, 0.4266], ["Ga", 0.6667, 0.6667, 0.4266], ["Ga", 0.8333, 1.0, 0.4266], ["Ga", 0.6667, 0.1667, 0.4266], ["Ga", 0.8333, 0.5, 0.4266], ["Ga", 0.0, 0.8333, 0.4266], ["Ga", 1.0, 0.3333, 0.4266], ["N", 0.0, 0.5, 0.4132], ["N", 0.1667, 0.8333, 0.4132], ["N", 0.0, 0.0, 0.4132], ["N", 0.1667, 0.3333, 0.4132], ["N", 0.3333, 0.6667, 0.4132], ["N", 0.3333, 0.1667, 0.4132], ["N", 0.5, 0.5, 0.4132], ["N", 0.6667, 0.8333, 0.4132], ["N", 0.5, 0.0, 0.4132], ["N", 0.6667, 0.3333, 0.4132], ["N", 0.8333, 0.6667, 0.4132], ["N", 0.8333, 0.1667, 0.4132], ["Ga", 0.0, 0.5, 0.372], ["Ga", 0.1667, 0.8333, 0.372], ["Ga", 0.0, 0.0, 0.372], ["Ga", 0.1667, 0.3333, 0.372], ["Ga", 0.3333, 0.6667, 0.372], ["Ga", 0.3333, 0.1667, 0.372], ["Ga", 0.5, 0.5, 0.372], ["Ga", 0.6667, 0.8333, 0.372], ["Ga", 0.5, 0.0, 0.372], ["Ga", 0.6667, 0.3333, 0.372], ["Ga", 0.8333, 0.6667, 0.372], ["Ga", 0.8333, 0.1667, 0.372], ["N", 0.1667, 0.6667, 0.3585], ["N", 0.3333, 1.0, 0.3585], ["N", 0.1667, 0.1667, 0.3585], ["N", 0.3333, 0.5, 0.3585], ["N", 0.5, 0.8333, 0.3585], ["N", 0.5, 0.3333, 0.3585], ["N", 0.6667, 0.6667, 0.3585], ["N", 0.8333, 1.0, 0.3585], ["N", 0.6667, 0.1667, 0.3585], ["N", 0.8333, 0.5, 0.3585], ["N", 0.0, 0.8333, 0.3585], ["N", 1.0, 0.3333, 0.3585], ["H", 0.3333, 1.0, 0.337], ["H", 0.1667, 0.1667, 0.337], ["H", 0.3333, 0.5, 0.337], ["H", 0.5, 0.8333, 0.337], ["H", 0.6667, 0.6667, 0.337], ["H", 0.6667, 0.1667, 0.337], ["H", 0.8333, 0.5, 0.337], ["H", 0.0, 0.8333, 0.337], ["H", 1.0, 0.3333, 0.337], ["Ga", 0.0063, 0.5114, 0.0008], ["Ga", 0.1658, 0.838, 0.9982], ["Ga", 0.9995, 0.001, 0.9981], ["Ga", 0.171, 0.3412, 0.0003], ["Ga", 0.3337, 0.6684, 0.0015], ["Ga", 0.3321, 0.1705, 0.999], ["Ga", 0.5023, 0.5049, 0.001], ["Ga", 0.6757, 0.8403, 0.0021], ["Ga", 0.4998, 0.0023, 0.0037], ["Ga", 0.6659, 0.3379, 0.0002], ["Ga", 0.8308, 0.665, 0.9993], ["Ga", 0.8404, 0.1815, 0.9983], ["N", 0.1742, 0.6795, 0.0143], ["N", 0.3333, 0.0048, 0.0139], ["N", 0.1647, 0.1695, 0.012], ["N", 0.3356, 0.5032, 0.0145], ["N", 0.5048, 0.8368, 0.0142], ["N", 0.4984, 0.3352, 0.0135], ["N", 0.6669, 0.671, 0.0145], ["N", 0.8403, 0.0127, 0.0125], ["N", 0.6697, 0.1712, 0.0127], ["N", 0.8342, 0.5008, 0.0139], ["N", 0.998, 0.8347, 0.0124], ["N", 0.0049, 0.3399, 0.0139], ["Ga", 0.1677, 0.6689, 0.0549], ["Ga", 0.332, 0.0001, 0.0547], ["Ga", 0.1663, 0.1668, 0.0539], ["Ga", 0.3336, 0.5001, 0.0552], ["Ga", 0.5005, 0.8331, 0.0552], ["Ga", 0.4995, 0.333, 0.0546], ["Ga", 0.6669, 0.6668, 0.0551], ["Ga", 0.8355, 0.0028, 0.0543], ["Ga", 0.6683, 0.1681, 0.0546], ["Ga", 0.8337, 0.5003, 0.0546], ["Ga", 0.9998, 0.8332, 0.0539], ["Ga", 0.0007, 0.3341, 0.0546], ["N", 0.0, 0.5, 0.0681], ["N", 0.1667, 0.8333, 0.0681], ["N", 0.0, 0.0, 0.0681], ["N", 0.1667, 0.3333, 0.0681], ["N", 0.3333, 0.6667, 0.0681], ["N", 0.3333, 0.1667, 0.0681], ["N", 0.5, 0.5, 0.0681], ["N", 0.6667, 0.8333, 0.0681], ["N", 0.5, 0.0, 0.0681], ["N", 0.6667, 0.3333, 0.0681], ["N", 0.8333, 0.6667, 0.0681], ["N", 0.8333, 0.1667, 0.0681], ["Ga", 0.0, 0.5, 0.1093], ["Ga", 0.1667, 0.8333, 0.1093], ["Ga", 0.0, 0.0, 0.1093], ["Ga", 0.1667, 0.3333, 0.1093], ["Ga", 0.3333, 0.6667, 0.1093], ["Ga", 0.3333, 0.1667, 0.1093], ["Ga", 0.5, 0.5, 0.1093], ["Ga", 0.6667, 0.8333, 0.1093], ["Ga", 0.5, 0.0, 0.1093], ["Ga", 0.6667, 0.3333, 0.1093], ["Ga", 0.8333, 0.6667, 0.1093], ["Ga", 0.8333, 0.1667, 0.1093], ["N", 0.1667, 0.6667, 0.1228], ["N", 0.3333, 1.0, 0.1228], ["N", 0.1667, 0.1667, 0.1228], ["N", 0.3333, 0.5, 0.1228], ["N", 0.5, 0.8333, 0.1228], ["N", 0.5, 0.3333, 0.1228], ["N", 0.6667, 0.6667, 0.1228], ["N", 0.8333, 1.0, 0.1228], ["N", 0.6667, 0.1667, 0.1228], ["N", 0.8333, 0.5, 0.1228], ["N", 0.0, 0.8333, 0.1228], ["N", 1.0, 0.3333, 0.1228], ["Ga", 0.1667, 0.6667, 0.164], ["Ga", 0.3333, 1.0, 0.164], ["Ga", 0.1667, 0.1667, 0.164], ["Ga", 0.3333, 0.5, 0.164], ["Ga", 0.5, 0.8333, 0.164], ["Ga", 0.5, 0.3333, 0.164], ["Ga", 0.6667, 0.6667, 0.164], ["Ga", 0.8333, 1.0, 0.164], ["Ga", 0.6667, 0.1667, 0.164], ["Ga", 0.8333, 0.5, 0.164], ["Ga", 0.0, 0.8333, 0.164], ["Ga", 1.0, 0.3333, 0.164], ["N", 0.0, 0.5, 0.1775], ["N", 0.1667, 0.8333, 0.1775], ["N", 0.0, 0.0, 0.1775], ["N", 0.1667, 0.3333, 0.1775], ["N", 0.3333, 0.6667, 0.1775], ["N", 0.3333, 0.1667, 0.1775], ["N", 0.5, 0.5, 0.1775], ["N", 0.6667, 0.8333, 0.1775], ["N", 0.5, 0.0, 0.1775], ["N", 0.6667, 0.3333, 0.1775], ["N", 0.8333, 0.6667, 0.1775], ["N", 0.8333, 0.1667, 0.1775], ["Ga", 0.0, 0.5, 0.2187], ["Ga", 0.1667, 0.8333, 0.2187], ["Ga", 0.0, 0.0, 0.2187], ["Ga", 0.1667, 0.3333, 0.2187], ["Ga", 0.3333, 0.6667, 0.2187], ["Ga", 0.3333, 0.1667, 0.2187], ["Ga", 0.5, 0.5, 0.2187], ["Ga", 0.6667, 0.8333, 0.2187], ["Ga", 0.5, 0.0, 0.2187], ["Ga", 0.6667, 0.3333, 0.2187], ["Ga", 0.8333, 0.6667, 0.2187], ["Ga", 0.8333, 0.1667, 0.2187], ["N", 0.1667, 0.6667, 0.2322], ["N", 0.3333, 1.0, 0.2322], ["N", 0.1667, 0.1667, 0.2322], ["N", 0.3333, 0.5, 0.2322], ["N", 0.5, 0.8333, 0.2322], ["N", 0.5, 0.3333, 0.2322], ["N", 0.6667, 0.6667, 0.2322], ["N", 0.8333, 1.0, 0.2322], ["N", 0.6667, 0.1667, 0.2322], ["N", 0.8333, 0.5, 0.2322], ["N", 0.0, 0.8333, 0.2322], ["N", 1.0, 0.3333, 0.2322], ["H", 0.3333, 1.0, 0.2536], ["H", 0.1667, 0.1667, 0.2536], ["H", 0.3333, 0.5, 0.2536], ["H", 0.5, 0.8333, 0.2536], ["H", 0.6667, 0.6667, 0.2536], ["H", 0.6667, 0.1667, 0.2536], ["H", 0.8333, 0.5, 0.2536], ["H", 0.0, 0.8333, 0.2536], ["H", 1.0, 0.3333, 0.2536], ["O", 0.9819, 0.2223, 0.7916], ["O", 0.2367, 0.2672, 0.8184], ["Al", 0.7393, 0.2786, 0.9391], ["O", 0.1153, 0.4837, 0.7279], ["Si", 0.6989, 0.6419, 0.8932], ["Al", 0.0871, 0.6804, 0.8015], ["O", 0.7763, 0.7691, 0.9146], ["O", 0.3333, 0.1892, 0.6278], ["O", 0.8408, 0.4462, 0.9241], ["O", 0.2065, 0.8816, 0.8638], ["Al", 0.4886, 0.3292, 0.6461], ["Al", 0.8135, 0.6121, 0.8327], ["Al", 0.6643, 0.1452, 0.7526], ["O", 0.1016, 0.0773, 0.6777], ["O", 0.1811, 0.8766, 0.9598], ["Al", 0.1668, 0.6326, 0.7515], ["O", 0.3032, 0.6973, 0.8738], ["Al", 0.5187, 0.8404, 0.9529], ["Si", 0.4743, 0.6562, 0.7443], ["Al", 0.6191, 0.9773, 0.834], ["O", 0.4868, 0.9717, 0.8111], ["Al", 0.221, 0.018, 0.8842], ["O", 0.0356, 0.6257, 0.8836], ["Al", 0.7029, 0.9294, 0.7476], ["Al", 0.4112, 0.9135, 0.7774], ["Al", 0.3576, 0.5133, 0.9463], ["O", 0.4668, 0.425, 0.8472], ["Al", 0.2034, 0.393, 0.7358], ["O", 0.7793, 0.8425, 0.669], ["O", 0.412, 0.3091, 0.773], ["O", 0.2373, 0.3991, 0.7716], ["O", 0.6939, 0.659, 0.8177], ["Si", 0.366, 0.2654, 0.8395], ["Al", 0.1405, 0.0016, 0.9392], ["O", 0.9864, 0.9825, 0.9579], ["O", 0.3628, 0.2483, 0.7174], ["O", 0.0628, 0.4404, 0.9115], ["O", 0.5808, 0.369, 0.6821], ["Al", 0.4736, 0.7398, 0.8873], ["O", 0.948, 0.351, 0.8277], ["O", 0.68, 0.1687, 0.8373], ["O", 0.2982, 0.0135, 0.9158], ["O", 0.3157, 0.6968, 0.6297], ["Al", 0.0012, 0.1035, 0.892], ["O", 0.7669, 0.4342, 0.8298], ["O", 0.1359, 0.1182, 0.7727], ["Si", 0.8066, 0.328, 0.8439], ["Al", 0.7151, 0.7956, 0.7945], ["Al", 0.1783, 0.1283, 0.7118], ["O", 0.5916, 0.7595, 0.6257], ["O", 0.7926, 0.6355, 0.8682], ["O", 0.0812, 0.6948, 0.7277], ["O", 0.0484, 0.5007, 0.6268], ["O", 0.0545, 0.5371, 0.9647], ["Al", 0.6226, 0.7778, 0.6882], ["Al", 0.0022, 0.3295, 0.643], ["O", 0.3997, 0.5071, 0.7245], ["Al", 0.0395, 0.3925, 0.9485], ["O", 0.668, 0.1875, 0.6787], ["Al", 0.9203, 0.344, 0.7905], ["O", 0.9924, 0.7956, 0.684], ["O", 0.5676, 0.6009, 0.6785], ["O", 0.4321, 0.6533, 0.828], ["O", 0.6142, 0.2496, 0.7291], ["Al", 0.975, 0.1114, 0.7628], ["O", 0.6879, 0.8756, 0.9627], ["O", 0.1797, 0.4189, 0.8557], ["O", 0.0944, 0.2117, 0.7281], ["O", 0.4788, 0.9708, 0.9639], ["O", 0.1701, 0.9699, 0.723], ["Si", 0.6852, 0.3175, 0.6971], ["O", 0.2818, 0.1693, 0.8655], ["O", 0.7314, 0.2508, 0.7835], ["O", 0.5698, 0.6895, 0.7718], ["O", 0.8321, 0.2102, 0.6282], ["O", 0.8509, 0.3526, 0.8763], ["O", 0.784, 0.6359, 0.9632], ["O", 0.3497, 0.6885, 0.7487], ["O", 0.1896, 0.384, 0.961], ["O", 0.1307, 0.2518, 0.9083], ["Al", 0.4892, 0.8246, 0.6421], ["O", 0.2293, 0.7848, 0.7781], ["O", 0.4893, 0.4861, 0.9615], ["Al", 0.5603, 0.1619, 0.8069], ["O", 0.5152, 0.8371, 0.6769], ["O", 0.8103, 0.1145, 0.7432], ["O", 0.4657, 0.0994, 0.7692], ["O", 0.1617, 0.6574, 0.8332], ["O", 0.8317, 0.7172, 0.6299], ["O", 0.5337, 0.8469, 0.9172], ["O", 0.0378, 0.0114, 0.6298], ["Al", 0.1955, 0.4119, 0.8936], ["Si", 0.2573, 0.2709, 0.7831], ["Al", 0.4528, 0.4246, 0.6953], ["O", 0.8662, 0.2499, 0.9596], ["O", 0.8339, 0.0309, 0.911], ["Al", 0.5449, 0.5988, 0.8397], ["O", 0.3515, 0.5459, 0.91], ["O", 0.708, 0.9195, 0.8146], ["O", 0.9617, 0.711, 0.8132], ["Al", 0.6632, 0.1617, 0.6433], ["O", 0.1315, 0.6353, 0.6751], ["O", 0.835, 0.9183, 0.7664], ["Al", 0.6669, 0.0121, 0.9013], ["O", 0.6116, 0.2782, 0.6286], ["O", 0.4467, 0.2042, 0.8222], ["O", 0.5429, 0.9946, 0.6277], ["O", 0.611, 0.78, 0.7246], ["Si", 0.1733, 0.7274, 0.8655], ["O", 0.5624, 0.9545, 0.7563], ["O", 0.8429, 0.4396, 0.7013], ["Al", 0.358, 0.0105, 0.9487], ["Al", 0.4479, 0.2214, 0.7472], ["Al", 0.0202, 0.4832, 0.6971], ["Al", 0.2721, 0.5872, 0.8416], ["Si", 0.0827, 0.8172, 0.7108], ["O", 0.068, 0.9905, 0.9039], ["O", 0.647, 0.1395, 0.9173], ["O", 0.586, 0.9222, 0.8692], ["Si", 0.1544, 0.6576, 0.6423], ["O", 0.3097, 0.1374, 0.9606], ["O", 0.0358, 0.5252, 0.7798], ["O", 0.126, 0.2893, 0.6283], ["O", 0.6184, 0.4999, 0.9112], ["O", 0.9776, 0.1309, 0.8569], ["Al", 0.6671, 0.6656, 0.6455], ["O", 0.1324, 0.7776, 0.6282], ["O", 0.6418, 0.3323, 0.9609], ["Si", 0.944, 0.4745, 0.8986], ["O", 0.5819, 0.6718, 0.8752], ["O", 0.3889, 0.6736, 0.9636], ["O", 0.343, 0.333, 0.6664], ["Al", 0.056, 0.2574, 0.8316], ["Al", 0.1892, 0.1865, 0.6479], ["Al", 0.8247, 0.9051, 0.9372], ["O", 0.0147, 0.3482, 0.6777], ["Al", 0.6493, 0.4936, 0.9465], ["Al", 0.9578, 0.9021, 0.6606], ["O", 0.5587, 0.4939, 0.6274]]}, "structure_after_r2scan": {"lattice_angstrom": [[9.567, 5.524, 0.0], [-9.567, 5.524, 0.0], [0.0, 0.0, 47.502]], "sites_fractional": [["Ga", 0.0011, 0.4973, 0.5884], ["Ga", 0.1621, 0.8263, 0.5912], ["Ga", 0.002, 0.9957, 0.5923], ["Ga", 0.1645, 0.3254, 0.5902], ["Ga", 0.3302, 0.664, 0.5896], ["Ga", 0.3317, 0.1636, 0.5898], ["Ga", 0.5064, 0.4983, 0.5906], ["Ga", 0.6612, 0.8235, 0.5898], ["Ga", 0.5018, 0.9982, 0.5894], ["Ga", 0.6601, 0.3288, 0.591], ["Ga", 0.8356, 0.671, 0.5932], ["Ga", 0.832, 0.1656, 0.5897], ["N", 0.1661, 0.6634, 0.5756], ["N", 0.3318, 0.9947, 0.5784], ["N", 0.1648, 0.1618, 0.5763], ["N", 0.3341, 0.4969, 0.5791], ["N", 0.497, 0.8296, 0.5764], ["N", 0.4977, 0.3295, 0.576], ["N", 0.6687, 0.6637, 0.576], ["N", 0.8313, 0.9957, 0.5792], ["N", 0.6663, 0.1657, 0.5764], ["N", 0.8314, 0.4984, 0.5795], ["N", 0.0008, 0.8314, 0.5771], ["N", 0.0, 0.3297, 0.5763], ["Ga", 0.1669, 0.6671, 0.5353], ["Ga", 0.3326, 0.999, 0.5365], ["Ga", 0.1661, 0.1656, 0.5359], ["Ga", 0.3338, 0.4995, 0.5366], ["Ga", 0.4998, 0.8329, 0.5356], ["Ga", 0.4998, 0.333, 0.5357], ["Ga", 0.6675, 0.6661, 0.5358], ["Ga", 0.8336, 0.9992, 0.5368], ["Ga", 0.6667, 0.1671, 0.5357], ["Ga", 0.8324, 0.5005, 0.5369], ["Ga", 0.9998, 0.833, 0.5365], ["Ga", 0.0002, 0.3328, 0.5355], ["N", 0.0, 0.5, 0.5225], ["N", 0.1667, 0.8333, 0.5225], ["N", 0.0, 0.0, 0.5225], ["N", 0.1667, 0.3333, 0.5225], ["N", 0.3333, 0.6667, 0.5225], ["N", 0.3333, 0.1667, 0.5225], ["N", 0.5, 0.5, 0.5225], ["N", 0.6667, 0.8333, 0.5225], ["N", 0.5, 0.0, 0.5225], ["N", 0.6667, 0.3333, 0.5225], ["N", 0.8333, 0.6667, 0.5225], ["N", 0.8333, 0.1667, 0.5225], ["Ga", 0.0, 0.5, 0.4813], ["Ga", 0.1667, 0.8333, 0.4813], ["Ga", 0.0, 0.0, 0.4813], ["Ga", 0.1667, 0.3333, 0.4813], ["Ga", 0.3333, 0.6667, 0.4813], ["Ga", 0.3333, 0.1667, 0.4813], ["Ga", 0.5, 0.5, 0.4813], ["Ga", 0.6667, 0.8333, 0.4813], ["Ga", 0.5, 0.0, 0.4813], ["Ga", 0.6667, 0.3333, 0.4813], ["Ga", 0.8333, 0.6667, 0.4813], ["Ga", 0.8333, 0.1667, 0.4813], ["N", 0.1667, 0.6667, 0.4678], ["N", 0.3333, 1.0, 0.4678], ["N", 0.1667, 0.1667, 0.4678], ["N", 0.3333, 0.5, 0.4678], ["N", 0.5, 0.8333, 0.4678], ["N", 0.5, 0.3333, 0.4678], ["N", 0.6667, 0.6667, 0.4678], ["N", 0.8333, 1.0, 0.4678], ["N", 0.6667, 0.1667, 0.4678], ["N", 0.8333, 0.5, 0.4678], ["N", 0.0, 0.8333, 0.4678], ["N", 1.0, 0.3333, 0.4678], ["Ga", 0.1667, 0.6667, 0.4266], ["Ga", 0.3333, 1.0, 0.4266], ["Ga", 0.1667, 0.1667, 0.4266], ["Ga", 0.3333, 0.5, 0.4266], ["Ga", 0.5, 0.8333, 0.4266], ["Ga", 0.5, 0.3333, 0.4266], ["Ga", 0.6667, 0.6667, 0.4266], ["Ga", 0.8333, 1.0, 0.4266], ["Ga", 0.6667, 0.1667, 0.4266], ["Ga", 0.8333, 0.5, 0.4266], ["Ga", 0.0, 0.8333, 0.4266], ["Ga", 1.0, 0.3333, 0.4266], ["N", 0.0, 0.5, 0.4132], ["N", 0.1667, 0.8333, 0.4132], ["N", 0.0, 0.0, 0.4132], ["N", 0.1667, 0.3333, 0.4132], ["N", 0.3333, 0.6667, 0.4132], ["N", 0.3333, 0.1667, 0.4132], ["N", 0.5, 0.5, 0.4132], ["N", 0.6667, 0.8333, 0.4132], ["N", 0.5, 0.0, 0.4132], ["N", 0.6667, 0.3333, 0.4132], ["N", 0.8333, 0.6667, 0.4132], ["N", 0.8333, 0.1667, 0.4132], ["Ga", 0.0, 0.5, 0.372], ["Ga", 0.1667, 0.8333, 0.372], ["Ga", 0.0, 0.0, 0.372], ["Ga", 0.1667, 0.3333, 0.372], ["Ga", 0.3333, 0.6667, 0.372], ["Ga", 0.3333, 0.1667, 0.372], ["Ga", 0.5, 0.5, 0.372], ["Ga", 0.6667, 0.8333, 0.372], ["Ga", 0.5, 0.0, 0.372], ["Ga", 0.6667, 0.3333, 0.372], ["Ga", 0.8333, 0.6667, 0.372], ["Ga", 0.8333, 0.1667, 0.372], ["N", 0.1667, 0.6667, 0.3585], ["N", 0.3333, 1.0, 0.3585], ["N", 0.1667, 0.1667, 0.3585], ["N", 0.3333, 0.5, 0.3585], ["N", 0.5, 0.8333, 0.3585], ["N", 0.5, 0.3333, 0.3585], ["N", 0.6667, 0.6667, 0.3585], ["N", 0.8333, 1.0, 0.3585], ["N", 0.6667, 0.1667, 0.3585], ["N", 0.8333, 0.5, 0.3585], ["N", 0.0, 0.8333, 0.3585], ["N", 1.0, 0.3333, 0.3585], ["H", 0.3333, 1.0, 0.337], ["H", 0.1667, 0.1667, 0.337], ["H", 0.3333, 0.5, 0.337], ["H", 0.5, 0.8333, 0.337], ["H", 0.6667, 0.6667, 0.337], ["H", 0.6667, 0.1667, 0.337], ["H", 0.8333, 0.5, 0.337], ["H", 0.0, 0.8333, 0.337], ["H", 1.0, 0.3333, 0.337], ["Ga", 0.0053, 0.5101, 0.0007], ["Ga", 0.1641, 0.8365, 0.9982], ["Ga", 0.9979, 0.9992, 0.9979], ["Ga", 0.1692, 0.3394, 0.0003], ["Ga", 0.3327, 0.6668, 0.0015], ["Ga", 0.3312, 0.1696, 0.9988], ["Ga", 0.5013, 0.5038, 0.0009], ["Ga", 0.674, 0.8395, 0.0019], ["Ga", 0.4976, 0.0004, 0.0035], ["Ga", 0.6652, 0.3368, 0.0001], ["Ga", 0.8291, 0.663, 0.9992], ["Ga", 0.8388, 0.1799, 0.9984], ["N", 0.1735, 0.6783, 0.0142], ["N", 0.3319, 0.0036, 0.0139], ["N", 0.1636, 0.168, 0.012], ["N", 0.3344, 0.5017, 0.0145], ["N", 0.5034, 0.8355, 0.0142], ["N", 0.4979, 0.3345, 0.0135], ["N", 0.6658, 0.6706, 0.0144], ["N", 0.8392, 0.0113, 0.0125], ["N", 0.6679, 0.1694, 0.0126], ["N", 0.8334, 0.4993, 0.014], ["N", 0.9963, 0.8331, 0.0125], ["N", 0.0036, 0.3386, 0.014], ["Ga", 0.1677, 0.6689, 0.0547], ["Ga", 0.3319, 0.0001, 0.0546], ["Ga", 0.166, 0.1666, 0.0538], ["Ga", 0.3335, 0.4999, 0.0551], ["Ga", 0.5004, 0.833, 0.0551], ["Ga", 0.4994, 0.3329, 0.0545], ["Ga", 0.6667, 0.6668, 0.0549], ["Ga", 0.8354, 0.0027, 0.0541], ["Ga", 0.6679, 0.1679, 0.0544], ["Ga", 0.8335, 0.5001, 0.0546], ["Ga", 0.9995, 0.833, 0.0538], ["Ga", 0.0006, 0.334, 0.0546], ["N", 0.0, 0.5, 0.0681], ["N", 0.1667, 0.8333, 0.0681], ["N", 0.0, 0.0, 0.0681], ["N", 0.1667, 0.3333, 0.0681], ["N", 0.3333, 0.6667, 0.0681], ["N", 0.3333, 0.1667, 0.0681], ["N", 0.5, 0.5, 0.0681], ["N", 0.6667, 0.8333, 0.0681], ["N", 0.5, 0.0, 0.0681], ["N", 0.6667, 0.3333, 0.0681], ["N", 0.8333, 0.6667, 0.0681], ["N", 0.8333, 0.1667, 0.0681], ["Ga", 0.0, 0.5, 0.1093], ["Ga", 0.1667, 0.8333, 0.1093], ["Ga", 0.0, 0.0, 0.1093], ["Ga", 0.1667, 0.3333, 0.1093], ["Ga", 0.3333, 0.6667, 0.1093], ["Ga", 0.3333, 0.1667, 0.1093], ["Ga", 0.5, 0.5, 0.1093], ["Ga", 0.6667, 0.8333, 0.1093], ["Ga", 0.5, 0.0, 0.1093], ["Ga", 0.6667, 0.3333, 0.1093], ["Ga", 0.8333, 0.6667, 0.1093], ["Ga", 0.8333, 0.1667, 0.1093], ["N", 0.1667, 0.6667, 0.1228], ["N", 0.3333, 1.0, 0.1228], ["N", 0.1667, 0.1667, 0.1228], ["N", 0.3333, 0.5, 0.1228], ["N", 0.5, 0.8333, 0.1228], ["N", 0.5, 0.3333, 0.1228], ["N", 0.6667, 0.6667, 0.1228], ["N", 0.8333, 1.0, 0.1228], ["N", 0.6667, 0.1667, 0.1228], ["N", 0.8333, 0.5, 0.1228], ["N", 0.0, 0.8333, 0.1228], ["N", 1.0, 0.3333, 0.1228], ["Ga", 0.1667, 0.6667, 0.164], ["Ga", 0.3333, 1.0, 0.164], ["Ga", 0.1667, 0.1667, 0.164], ["Ga", 0.3333, 0.5, 0.164], ["Ga", 0.5, 0.8333, 0.164], ["Ga", 0.5, 0.3333, 0.164], ["Ga", 0.6667, 0.6667, 0.164], ["Ga", 0.8333, 1.0, 0.164], ["Ga", 0.6667, 0.1667, 0.164], ["Ga", 0.8333, 0.5, 0.164], ["Ga", 0.0, 0.8333, 0.164], ["Ga", 1.0, 0.3333, 0.164], ["N", 0.0, 0.5, 0.1775], ["N", 0.1667, 0.8333, 0.1775], ["N", 0.0, 0.0, 0.1775], ["N", 0.1667, 0.3333, 0.1775], ["N", 0.3333, 0.6667, 0.1775], ["N", 0.3333, 0.1667, 0.1775], ["N", 0.5, 0.5, 0.1775], ["N", 0.6667, 0.8333, 0.1775], ["N", 0.5, 0.0, 0.1775], ["N", 0.6667, 0.3333, 0.1775], ["N", 0.8333, 0.6667, 0.1775], ["N", 0.8333, 0.1667, 0.1775], ["Ga", 0.0, 0.5, 0.2187], ["Ga", 0.1667, 0.8333, 0.2187], ["Ga", 0.0, 0.0, 0.2187], ["Ga", 0.1667, 0.3333, 0.2187], ["Ga", 0.3333, 0.6667, 0.2187], ["Ga", 0.3333, 0.1667, 0.2187], ["Ga", 0.5, 0.5, 0.2187], ["Ga", 0.6667, 0.8333, 0.2187], ["Ga", 0.5, 0.0, 0.2187], ["Ga", 0.6667, 0.3333, 0.2187], ["Ga", 0.8333, 0.6667, 0.2187], ["Ga", 0.8333, 0.1667, 0.2187], ["N", 0.1667, 0.6667, 0.2322], ["N", 0.3333, 1.0, 0.2322], ["N", 0.1667, 0.1667, 0.2322], ["N", 0.3333, 0.5, 0.2322], ["N", 0.5, 0.8333, 0.2322], ["N", 0.5, 0.3333, 0.2322], ["N", 0.6667, 0.6667, 0.2322], ["N", 0.8333, 1.0, 0.2322], ["N", 0.6667, 0.1667, 0.2322], ["N", 0.8333, 0.5, 0.2322], ["N", 0.0, 0.8333, 0.2322], ["N", 1.0, 0.3333, 0.2322], ["H", 0.3333, 1.0, 0.2536], ["H", 0.1667, 0.1667, 0.2536], ["H", 0.3333, 0.5, 0.2536], ["H", 0.5, 0.8333, 0.2536], ["H", 0.6667, 0.6667, 0.2536], ["H", 0.6667, 0.1667, 0.2536], ["H", 0.8333, 0.5, 0.2536], ["H", 0.0, 0.8333, 0.2536], ["H", 1.0, 0.3333, 0.2536], ["O", 0.9812, 0.2166, 0.7918], ["O", 0.2351, 0.2613, 0.8183], ["Al", 0.7341, 0.2717, 0.9389], ["O", 0.1144, 0.4792, 0.7279], ["Si", 0.6943, 0.6361, 0.8932], ["Al", 0.0844, 0.6745, 0.8013], ["O", 0.7659, 0.7613, 0.9154], ["O", 0.3339, 0.1881, 0.628], ["O", 0.8394, 0.4366, 0.9236], ["O", 0.2, 0.8706, 0.864], ["Al", 0.4891, 0.3282, 0.6463], ["Al", 0.8123, 0.6075, 0.8334], ["Al", 0.663, 0.1401, 0.7526], ["O", 0.1031, 0.0755, 0.6779], ["O", 0.1757, 0.8732, 0.96], ["Al", 0.1662, 0.6283, 0.7515], ["O", 0.2985, 0.6882, 0.8737], ["Al", 0.514, 0.8364, 0.9524], ["Si", 0.4742, 0.6519, 0.7444], ["Al", 0.615, 0.9698, 0.8335], ["O", 0.4835, 0.9651, 0.8109], ["Al", 0.2121, 0.0077, 0.8838], ["O", 0.0294, 0.6114, 0.8823], ["Al", 0.7019, 0.9245, 0.7484], ["Al", 0.4087, 0.9087, 0.7771], ["Al", 0.3531, 0.5082, 0.9462], ["O", 0.4633, 0.4159, 0.8478], ["Al", 0.2028, 0.3891, 0.736], ["O", 0.7813, 0.8404, 0.6698], ["O", 0.4116, 0.3042, 0.7732], ["O", 0.2367, 0.3938, 0.7717], ["O", 0.6908, 0.6505, 0.8179], ["Si", 0.3621, 0.2569, 0.8395], ["Al", 0.1331, 0.9937, 0.9385], ["O", 0.9808, 0.9767, 0.9578], ["O", 0.3631, 0.2441, 0.7176], ["O", 0.061, 0.4317, 0.9114], ["O", 0.5817, 0.3672, 0.6823], ["Al", 0.4704, 0.7339, 0.8866], ["O", 0.946, 0.3461, 0.8273], ["O", 0.6779, 0.1613, 0.8367], ["O", 0.2892, 0.0066, 0.9157], ["O", 0.3175, 0.6955, 0.6298], ["Al", 0.9945, 0.0944, 0.8912], ["O", 0.7647, 0.4293, 0.8313], ["O", 0.1348, 0.1121, 0.773], ["Si", 0.8044, 0.3203, 0.8438], ["Al", 0.7131, 0.7875, 0.7948], ["Al", 0.1786, 0.1259, 0.712], ["O", 0.5949, 0.7609, 0.6262], ["O", 0.7928, 0.6347, 0.8688], ["O", 0.0831, 0.693, 0.7274], ["O", 0.0492, 0.4982, 0.6269], ["O", 0.0521, 0.5348, 0.9647], ["Al", 0.6235, 0.7758, 0.6886], ["Al", 0.0023, 0.327, 0.6432], ["O", 0.3996, 0.5025, 0.7246], ["Al", 0.0351, 0.3898, 0.9484], ["O", 0.6672, 0.1846, 0.6788], ["Al", 0.9188, 0.3379, 0.79], ["O", 0.9973, 0.7937, 0.6833], ["O", 0.5683, 0.5991, 0.6787], ["O", 0.4272, 0.6423, 0.828], ["O", 0.6146, 0.2469, 0.7291], ["Al", 0.9738, 0.105, 0.7632], ["O", 0.6838, 0.8744, 0.9627], ["O", 0.1749, 0.4092, 0.8559], ["O", 0.0944, 0.2082, 0.7284], ["O", 0.4705, 0.9637, 0.964], ["O", 0.1657, 0.9664, 0.7236], ["Si", 0.6854, 0.3149, 0.6973], ["O", 0.2751, 0.1591, 0.8652], ["O", 0.7302, 0.246, 0.7834], ["O", 0.5694, 0.6826, 0.7718], ["O", 0.8323, 0.2089, 0.6283], ["O", 0.8482, 0.336, 0.8763], ["O", 0.7779, 0.6274, 0.9635], ["O", 0.3488, 0.6828, 0.7488], ["O", 0.185, 0.3806, 0.9611], ["O", 0.1254, 0.2396, 0.9081], ["Al", 0.4908, 0.8239, 0.6425], ["O", 0.227, 0.7791, 0.7781], ["O", 0.4848, 0.4816, 0.9617], ["Al", 0.5579, 0.1556, 0.8068], ["O", 0.5163, 0.8354, 0.6772], ["O", 0.8097, 0.1092, 0.7438], ["O", 0.4646, 0.095, 0.7689], ["O", 0.1595, 0.6488, 0.8327], ["O", 0.8316, 0.7145, 0.6301], ["O", 0.5288, 0.8395, 0.9168], ["O", 0.0384, 0.0099, 0.63], ["Al", 0.1923, 0.4002, 0.8936], ["Si", 0.2563, 0.2651, 0.7831], ["Al", 0.453, 0.4224, 0.6955], ["O", 0.8625, 0.2468, 0.9599], ["O", 0.8281, 0.0253, 0.9106], ["Al", 0.5404, 0.5887, 0.8396], ["O", 0.3463, 0.5358, 0.91], ["O", 0.7034, 0.9101, 0.8147], ["O", 0.9605, 0.7055, 0.8138], ["Al", 0.6638, 0.1612, 0.6434], ["O", 0.1335, 0.6291, 0.6751], ["O", 0.834, 0.9122, 0.767], ["Al", 0.661, 0.0057, 0.9009], ["O", 0.6127, 0.2783, 0.6288], ["O", 0.4441, 0.1963, 0.8224], ["O", 0.5427, 0.9937, 0.628], ["O", 0.6103, 0.7769, 0.7249], ["Si", 0.1682, 0.7166, 0.8649], ["O", 0.5607, 0.9495, 0.7563], ["O", 0.8433, 0.4373, 0.7015], ["Al", 0.3522, 0.0065, 0.9484], ["Al", 0.4486, 0.2186, 0.7472], ["Al", 0.02, 0.4784, 0.697], ["Al", 0.2674, 0.5766, 0.8415], ["Si", 0.0832, 0.8149, 0.7108], ["O", 0.058, 0.9787, 0.9033], ["O", 0.6388, 0.1292, 0.9181], ["O", 0.5808, 0.9157, 0.8689], ["Si", 0.1559, 0.6546, 0.6424], ["O", 0.3068, 0.1339, 0.9607], ["O", 0.0336, 0.5196, 0.7796], ["O", 0.1271, 0.288, 0.6286], ["O", 0.6155, 0.493, 0.911], ["O", 0.9723, 0.1226, 0.8563], ["Al", 0.668, 0.6642, 0.6458], ["O", 0.1337, 0.7749, 0.6285], ["O", 0.6393, 0.3282, 0.9609], ["Si", 0.9409, 0.4618, 0.8979], ["O", 0.5768, 0.6635, 0.8751], ["O", 0.3866, 0.6695, 0.9636], ["O", 0.3432, 0.3308, 0.6668], ["Al", 0.0531, 0.2499, 0.8312], ["Al", 0.1897, 0.1845, 0.6481], ["Al", 0.8191, 0.9014, 0.9369], ["O", 0.0117, 0.3418, 0.6779], ["Al", 0.6429, 0.4876, 0.9464], ["Al", 0.9595, 0.9012, 0.6608], ["O", 0.5575, 0.4929, 0.6276]]}, "definitions": "The barrier for holes is the channel's valence edge less the insulator's, and that for electrons is the insulator's conduction edge less the channel's. By our own rule, the glass's valence edge passes over one filled level for every 20 anions, which in oxides usually puts it 0.2 to 0.7 eV under the highest, and with nitrogen can put it further. Its conduction edge passes over up to as many empty levels that are spread over fewer than ten atoms.", "notes_on_the_results": {"known_limit": "Against 12 measured cases on GaN and SiC, ten of this method's conduction edges were within about 0.8 eV, as often high as low. MgO's was about 3 eV too low, and that of an oxide of Al and Ti 1.5 eV too high. So a change in the barrier for electrons between insulators was no better than predicting none. "}, "run_times": ["r²SCAN and HSE06 on the channel's crystal (4 atoms): 11 s on 16 vCPUs (Intel Xeon).", "melt, quench and vibrations of the glass with PET-MAD, 6 runs (117 atoms): 1,820 to 1,961 s each on 4 vCPUs (AMD EPYC).", "r²SCAN relaxation of the glass in the DFT code, 6 runs (117 atoms): 81 to 266 s each on 16 vCPUs (AMD EPYC).", "levels of the glass in the DFT code, once with HSE06 and twice with dielectric-dependent PBE0, 6 runs (117 atoms): 115 to 319 s each on 16 vCPUs (AMD EPYC).", "melt and quench of the insulator on the channel with PET-MAD, 10 runs (307 atoms): 1,272 to 2,550 s each on 16 vCPUs (AMD EPYC).", "r²SCAN relaxation of the stack in the DFT code, 10 runs (397 atoms): 247 to 591 s each on 16 vCPUs (AMD EPYC, Intel Xeon)."]}